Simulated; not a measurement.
{"formula": "LaYPd4Sn2", "space_group": "P-6m2", "property": "electron–phonon coupling and superconductivity", "method": {"name": "Harmonic phonons and their coupling to the electrons by linear response in PBEsol, with spin–orbit coupling, and then the isotropic Eliashberg equations, with an assumed μ* of 0.13, the conventional value (arXiv:cond-mat/9604124), which we take at the phonons' root mean square energy", "program": "dft", "known_error": "In our tests on 11 heavy superconductors it gave 0.4 to 3.4 times the measured transition temperatures, and typically 0.8 times."}, "notes": ["The mesh of phonons stands for a supercell 14 Å wide. The electrons' smearing of 0.4 eV, with which the phonons were calculated, can hide a weak charge-density wave. For the sums over the Fermi surface, the phonons and their coupling were interpolated onto a much denser mesh.", "A transition temperature of zero means that none was found down to 0.1 K.", "Our own script gets the gap at 0 K, which is Δ and not 2Δ, from the isotropic transition by Mitrović's fit, the coherence length from that gap, and the penetration depth from λ and the plasma energy, as means over directions for a crystal without defects.", "It's in PBEsol since we don't run r²SCAN's linear response with spin–orbit coupling."], "caution": "Some of these results are doubtful; see the notes after them.", "values": {"electron_phonon_coupling_lambda": 0.41, "lambda_by_the_element_that_moves": {"La": 0.06, "Y": 0.04, "Pd": 0.17, "Sn": 0.14}, "three_lowest_branches_share_of_lambda_percent": 36, "most_strongly_coupled_share_of_the_zone_that_gives_half_of_lambda_percent": 45, "superconducting_temperature_K": 0.22, "superconducting_temperature_at_other_mu_star_K": {"0.10": 0.51, "0.16": 0}, "superconducting_temperature_anisotropic_K": 0.21, "superconducting_temperature_by_mcmillans_formula_K": 0.26, "superconducting_temperature_by_allen_and_dynes_formula_K": 0.26, "superconducting_gap_meV": 0.034, "london_penetration_depth_nm": 50, "coherence_length_nm": 2400, "sommerfeld_coefficient_with_phonon_enhancement_mJ_per_K2_per_mol_of_formula_units": 15, "states_of_both_spins_at_fermi_level_per_eV_per_atom": 0.55, "plasma_energy_eV": 4.7, "root_mean_square_fermi_speed_1e6_m_per_s": 0.56, "coupling_weighted_logarithmic_mean_phonon_energy_meV": 10, "coupling_weighted_root_mean_square_phonon_energy_meV": 12, "lambda_times_mean_square_phonon_energy_meV2": 58, "phonon_energy_below_which_half_of_lambda_lies_meV": 10, "highest_phonon_energy_meV": 24}, "structure": {"cell": {"a": 4.613, "c": 9.151}, "sites": [["La", "1a", 0, 0, 0], ["Y", "1d", "1/3", "2/3", 0.5], ["Pd", "2g", 0, 0, 0.338], ["Pd", "2h", "1/3", "2/3", 0.1773], ["Sn", "2i", "2/3", "1/3", 0.2668]], "relaxed_in": "r²SCAN", "starting_structure": "a calculated one from the Open Quantum Materials Database"}, "ground_state": {"method": "r²SCAN", "program": "dft", "energy_above_hull_meV_per_atom": 19, "magnetic_order": "none"}, "notes_on_the_results": {"notes": ["The values aren't for the structure given, but for the one to which it relaxes again in PBEsol without spin–orbit coupling, where its volume is 3.0% smaller.", "The anisotropic transition temperature is from equations that let the gap vary over the Fermi surface, and follow the density of states away from the Fermi level. At a quarter of that temperature, the middle 90% of the states at the Fermi level have gaps of 0.027 to 0.037 meV, a spread of 34% of their mean. With a transition under 1 K, that spread is unsure, and isn't among the values.", "With an eighth of the points on the mesh for the Fermi surface, λ comes out within 1%, and the transition within 0.1 K. The full mesh's density of states is within 3% of the converged one. The phonons' own mesh wasn't refined. At q = (0.5, 0, 0) and q = (0.5, 0, 0.5) in the reciprocal axes of the cell that is given, where a distortion would double the primitive cell, the phonons are merely interpolated, so an instability there could be missed."]}, "run_times": {"this_property": ["PBEsol single point, 2 runs (8 atoms): 6 s (75 k-points) and 22 s (726 k-points) on 4 vCPUs (Intel Xeon).", "PBEsol relaxation (8 atoms, 256 k-points, 6 steps): 29 s on 4 vCPUs (Intel Xeon).", "PBEsol+SOC DFPT electron–phonon coupling with its ground state, Boltzmann resistivity and Eliashberg equations (8 atoms, 144 k-points, 18-point q-mesh, 3,888-point fine k- and q-mesh): 26 min on 60 vCPUs (Intel Xeon).", "Together these used 26 vCPU-hours."]}}